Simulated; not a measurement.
{"material": "amorphous Si₆₄H₂₇N₉ at 2.388 g/cm³", "nominal_atomic_percent": {"H": 27.0, "N": 9.0, "Si": 64.0}, "how_its_cells_were_made": "Learned potentials (NEPs) cooled 6 melts of about 122 atoms (starting temperature 2600 to 2900 K) at 5.7 to 26 K/ps, at the stated density. Of several coolings of each, the amorphous one of lowest energy was annealed by the learned potential PET-MAD. The amorphous ones were 6 from NEP89. VASP, in r²SCAN+rVV10 without spin, then relaxed each glass's atoms at 0 K. Springs hindered gas molecules from forming while it was hot. The density is an input. So fast a quench leaves far more dangling bonds than a real film has, and the composition may really crystallise or unmix.", "cell": "Number 5 of 6. One cell's values scatter about the glass's.", "atoms_in_the_cell": {"H": 33, "N": 11, "Si": 78}, "structure": {"method": "A learned potential's quench, last relaxed in r²SCAN+rVV10 by our DFT code.", "cubic_cell_side_angstrom": 11.825, "positions_angstrom": {"H": [[2.33, 5.63, 9.11], [5.45, 0.17, 10.42], [1.27, 2.05, 10.66], [1.66, 4.34, 2.91], [1.78, 3.98, 6.64], [3.84, 0.2, 4.93], [3.93, 9.94, 5.37], [2.36, 6.28, 3.1], [0.67, 10.45, 2.39], [0.45, 0.75, 3.53], [2.87, 3.08, 9.34], [3.83, 3.89, 7.55], [3.77, 5.69, 0.96], [8.12, 9.0, 6.96], [8.24, 0.52, 5.97], [5.72, 2.5, 10.04], [4.2, 4.31, 10.86], [8.02, 5.73, 5.14], [3.09, 8.02, 1.51], [7.35, 3.35, 8.75], [0.26, 2.4, 5.68], [3.65, 3.5, 1.76], [7.01, 2.22, 6.97], [2.21, 10.39, 0.72], [10.99, 1.92, 0.3], [8.12, 3.85, 6.57], [2.67, 11.68, 2.81], [4.99, 0.47, 2.75], [0.08, 4.67, 10.51], [4.23, 6.24, 7.87], [6.12, 0.17, 5.93], [0.25, 4.98, 7.84], [2.77, 0.35, 11.19]], "N": [[2.51, 1.55, 6.62], [5.77, 5.04, 6.18], [2.63, 2.18, 3.82], [2.07, 0.23, 8.95], [4.9, 1.05, 8.02], [4.92, 2.43, 5.48], [3.99, 4.61, 4.12], [6.83, 3.78, 3.96], [0.26, 2.47, 8.3], [7.64, 0.9, 9.11], [1.56, 1.6, 1.32]], "Si": [[6.57, 0.16, 3.29], [6.26, 6.82, 2.39], [10.94, 10.66, 0.19], [6.14, 8.23, 5.61], [7.76, 9.46, 10.23], [10.05, 8.0, 4.79], [4.4, 9.84, 10.14], [7.64, 5.02, 3.0], [2.91, 1.54, 0.24], [7.96, 11.75, 1.36], [2.21, 10.38, 9.51], [0.55, 8.1, 4.33], [5.31, 9.11, 7.69], [0.03, 5.74, 6.58], [7.35, 9.87, 4.26], [4.77, 7.83, 3.84], [7.09, 6.16, 6.21], [7.71, 8.57, 2.21], [5.93, 1.16, 9.43], [3.45, 1.61, 5.17], [6.65, 4.6, 9.18], [6.95, 9.89, 0.48], [1.76, 1.02, 2.9], [3.31, 10.13, 6.73], [9.16, 3.85, 1.54], [0.79, 1.29, 9.47], [5.07, 6.29, 0.5], [1.68, 9.89, 3.32], [3.66, 9.17, 2.29], [4.73, 7.55, 10.43], [5.82, 1.48, 6.59], [11.38, 6.82, 2.34], [1.18, 2.64, 6.82], [6.63, 7.79, 9.12], [8.18, 6.26, 8.3], [9.96, 5.39, 9.71], [1.27, 7.58, 11.27], [3.26, 0.46, 7.72], [7.17, 10.18, 6.77], [1.84, 6.98, 5.96], [3.27, 6.19, 4.34], [1.15, 10.36, 5.5], [10.8, 4.51, 4.94], [11.19, 7.39, 10.0], [9.51, 3.35, 6.48], [2.97, 3.69, 3.08], [4.74, 10.38, 0.55], [1.24, 9.87, 11.54], [10.0, 11.28, 2.33], [1.48, 6.19, 1.25], [1.95, 8.52, 7.84], [5.4, 3.97, 4.9], [4.9, 0.81, 1.11], [10.74, 0.19, 10.14], [9.53, 1.56, 3.27], [9.5, 7.52, 1.13], [6.36, 2.62, 0.81], [8.84, 5.51, 11.79], [7.26, 2.37, 3.01], [11.41, 8.67, 8.1], [10.07, 7.23, 6.95], [10.94, 11.38, 6.03], [10.96, 3.31, 2.94], [9.79, 8.84, 11.13], [2.69, 7.02, 9.53], [9.03, 1.75, 9.85], [4.88, 4.92, 7.68], [9.48, 1.25, 5.55], [8.48, 1.97, 0.27], [1.05, 4.45, 11.65], [9.65, 6.02, 3.67], [0.23, 2.68, 1.02], [9.66, 10.2, 4.4], [10.41, 10.75, 8.21], [8.15, 11.11, 8.64], [2.97, 3.48, 10.77], [6.57, 4.75, 11.5], [10.47, 3.25, 8.6]]}}, "density": {"method": "It's an input.", "g_per_cm3": 2.39}, "pressure": {"method": "The static pressure at that density, in r²SCAN+rVV10 by our DFT code.", "known_error": "It was within 1.5 GPa of VASP's in 19 films. It depends on the quench, and isn't a prediction of a deposited film's stress.", "gpa": 5.2}, "thermal_conductivity": {"method": "Calculated by the harmonic theory of Allen and Feldman, in r²SCAN+rVV10 without spin, by our plane-wave PAW DFT code. That relaxed the cell's atoms again at its volume, to 0.003 eV/Å, and found its force constants by perturbation theory, at 500 eV and the k-point (¼, ¼, ¼). They were interpolated to 4×4×4 wavevectors. The long-ranged forces of the Born charges are left out in this cell, where the filled and empty levels at that k-point, which may be a defect's, lie within 0.5 eV, and the levels there are smeared by 0.05 eV. A mode's diffusivity sums its couplings to the others by the heat flux, and we gave that sum's delta function a Gaussian's standard deviation of 1.2 meV, which is four spacings of the lower half of the modes. The modes have Bose–Einstein statistics, and the structure is frozen at every temperature. Anharmonicity, the long free paths of sound waves, any electrons' heat and a film's interfaces are left out.", "known_error": "It failed its check, and can read far too low. For 17 films of silicon nitride, silicon and carbon at room temperature, it gave a median 0.7 of the measured value, and 0.4 to 1.0 for eight in ten. It told them apart no better than one constant does. Hydrogenated silicon came out at a third of the measured value, and a bulk diamond-like carbon at under a tenth. Three carbon films read 0.8 to 1.5 at room temperature, and 0.4 to 0.9 at 100 K.", "cautions": ["Some of these results are doubtful; see the notes after them."], "at_300_k_w_per_m_k": 0.616, "along_x_y_and_z_at_300_k_w_per_m_k": [0.58, 0.63, 0.636], "by_temperature_w_per_m_k": {"100 K": 0.373, "150 K": 0.482, "200 K": 0.548, "250 K": 0.589, "300 K": 0.616, "400 K": 0.647, "500 K": 0.663, "600 K": 0.673}, "notes_on_the_results": {"cautions": ["In this cell, halving or doubling the Gaussian changes the value at 100 K by 13%."]}}, "run_times": ["r²SCAN+rVV10 relaxation, perturbation theory and Allen–Feldman sums in our DFT code (122 atoms): 1,568 s on 16 vCPUs (AMD EPYC)."]}